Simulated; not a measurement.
{"formula": "AgHg2AlTe4", "space_group": "I-42m", "property": "refractive index and optical absorption", "method": {"name": "r²SCAN+rVV10 by independent particles, moved to HSE06's gap, without excitons, local fields, phonons or spin–orbit coupling", "program": "dft", "known_error": "In our tests on 54 crystals with direct gaps over 1.2 eV, it missed the refractive index measured below the gap by 3% on average, while Abbe numbers were about a quarter too high, and absorption near the edge was often only half the measured."}, "notes": ["The onsets share the error of HSE06's gap. In our tests on 80 compounds of Cu or Ag, HSE06 missed the measured gap by 0.35 eV on average, and was usually too narrow.", "The remaining notes are on the crystal's structure and ground state.", "The ground state's two gaps alone don't show whether spin–orbit coupling has inverted the bands.", "r²SCAN+rVV10 puts Cu's and Ag's filled d levels too high, so such a compound's gap is typically 0.6 to 1.1 eV too narrow, and can close.", "With spin–orbit coupling a gap in r²SCAN+rVV10 is usually too narrow, unless the bands are inverted, so it needn't be nearer the real one than the gap without."], "caution": "Some of these results are doubtful; see the notes after them.", "structure": {"cell": {"a": 6.434, "c": 12.532}, "sites": [["Ag", "2a", 0, 0, 0], ["Hg", "4d", 0, 0.5, 0.25], ["Al", "2b", 0, 0, 0.5], ["Te", "8i", 0.2401, 0.2401, 0.3833]], "relaxed_in": "r²SCAN+rVV10", "starting_structure": "a calculated one from the Alexandria database"}, "values": {"refractive_index_at_long_wavelengths": 3.1, "electronic_permittivity": 9.6, "refractive_index_at_589_nm": 3.7, "refractive_index_at_589_nm_by_polarisation": {"across c": 3.71, "along c": 3.68}, "birefringence_at_long_wavelengths": 0.014, "birefringence_at_589_nm": 0.028, "abbe_number": null, "onset_of_direct_absorption_at_1_per_μm_eV": 1.02, "onset_above_band_gap_eV": 0.05, "onset_of_direct_absorption_at_10_per_μm_eV": 2.03, "direct_absorption_at_589_nm_per_μm": 12, "efficiency_of_an_ideal_solar_cell_0.5_μm_thick_by_direct_absorption_percent": 29.3}, "ground_state": {"method": "r²SCAN+rVV10", "program": "dft", "energy_above_hull_meV_per_atom": 2, "magnetic_order": "none"}, "notes_on_the_results": {"notes": ["Every transition is moved up by 0.43 eV, which makes the least direct gap 0.97 eV, as in HSE06. That is also its band gap.", "The transition across r²SCAN+rVV10's least direct gap, at Γ, is allowed: its Kane energy 2|p|²/m is 9.9 eV, as a mean over polarisations (10 across c and 9.0 along c). That is summed over the 3 transitions within about 0.03 eV of the lowest.", "The polarisations' onsets lie close together: their spread, from where one reaches 1 per μm to where all do, is 0.01 eV.", "Up to 8 eV, the mean ε₂, smoothed, has peaks of 11 at 2.6 eV, 9.4 at 4.4 eV and 9.9 at 5.3 eV.", "Light of 589 nm lies above the direct gap, so the index there is the real part of a complex one, which we haven't tested and which can change fast with the wavelength. The mean index rises by 0.0786 from 656 to 486 nm, for an Abbe number of 34.4, which doesn't count, since the crystal absorbs at or near those wavelengths.", "Sunlight (AM1.5G) offers 50.0 mA/cm² above the band gap of 0.97 eV, of which a film 500 nm thick on a mirror, with no reflection at its front, absorbs 46.9. With only the radiative loss of a perfect absorber with that gap, a film's efficiency would be 29.3%.", "Spin–orbit coupling, which is left out, narrows the least direct gap by 0.27 eV, and may move the onsets by as much."]}, "run_times": {"this_property": ["HSE06 single point with band energies (8 atoms, 75 k-points, bands at 2 k-points): 92 s on 16 vCPUs (Intel Xeon).", "HSE06 single point (8 atoms, 75 k-points): 40 s on 16 vCPUs (AMD EPYC).", "r²SCAN+rVV10 single point with independent-particle optics, 2 runs (8 atoms, 147 k-points): 19 s (1 k-point for the optics, 14 empty bands) and 1.7 min (46 empty bands) on 4 vCPUs (AMD EPYC).", "Together these used 43 vCPU-minutes."]}}